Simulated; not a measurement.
{"formula": "V12MnGe3", "space_group": "Pmmm", "property": "magnetic ground state among collinear orders", "method": {"name": "r²SCAN", "program": "dft", "known_error": "On metals of V to Ni other than oxides and halides in our tests, it told rightly whether a magnet has a net moment or is an antiferromagnet in 82 of 96, made strong magnets' net moments 14% too large on average, and gave moments to 13 of 22 that have no magnetic order. Its competing phases and elements may have used any of our builds. Put on one zero, their energies agreed within 0.13 meV per atom in nine of ten, but about one magnetic run in fifty ended in another state."}, "notes": ["The moments are spins alone, and a site's is that within a sphere whose radius is about 0.4 of its atom's shortest bond.", "A label such as V1 counts that element's sites, in the structure's order.", "Moments that are too large can reverse the polarisation's sign, as they do in iron.", "In our tests r²SCAN made most magnetic metals' net moments too large, a few by over half. A weak moment can be several times too large, and even a large one may not be real."], "caution": "Some of these results are doubtful; see the notes after them.", "structure": {"cell": {"a": 4.724, "b": 4.716, "c": 9.444}, "sites": [["V", "2m", 0, 0.2552, 0], ["V", "2n", 0, 0.2483, 0.5], ["V", "2s", 0.5, 0, 0.1183], ["V", "2s", 0.5, 0, 0.3709], ["V", "4x", 0.2567, 0.5, 0.246], ["Mn", "1f", 0.5, 0.5, 0], ["Ge", "1h", 0.5, 0.5, 0.5], ["Ge", "2q", 0, 0, 0.2506]], "relaxed_in": "r²SCAN", "starting_structure": "a calculated one from the Alexandria database"}, "values": {"magnetic_order": "ferrimagnetic", "kind_of_order_is_decided_in_this_method": true, "net_moment_μB_per_formula_unit": 0.99, "magnetisation_T": 0.055, "site_moments_μB": {"V1": 0.3, "V2": 0.06, "V3": 0.25, "V5": 0.27, "Mn": -2.1}, "spin_polarisation_at_fermi_level_percent": -20, "list_of_orders": [{"order": "parallel spins on Mn with V1, V3 and V5 opposed", "energy_meV_per_magnetic_atom": 0}, {"order": "spins opposed in all of the Mn–Mn pairs at 9.44 Å", "energy_meV_per_magnetic_atom": 10.2}, {"order": "no moments", "energy_meV_per_magnetic_atom": 114}]}, "ground_state": {"method": "r²SCAN", "program": "dft", "energy_above_hull_meV_per_atom": 10}, "notes_on_the_results": {"notes": ["By their coarse meshes of k-points, the list's energies can be several meV off.", "The polarisation is averaged over about 0.1 eV, and is negative since it favours the minority spin.", "This is the lowest state found from 20 collinear starts. The list's distances and energies, per Mn, are from rougher runs with fewer k-points, on the structure relaxed from parallel spins. With the two compared states relaxed and with the full k-points, the best other state whose large spins aren't parallel lies 10.7 meV per Mn higher."]}}